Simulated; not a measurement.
{"formula": "Cs3Ag2PuBr9", "space_group": "P-3m1", "property": "band gap", "method": {"name": "HSE06, without phonons or spin–orbit coupling", "program": "dft", "known_error": "In our tests HSE06 left no gap in two magnets that are measured to have one of about 1 eV or more."}, "notes": ["The calculation keeps the crystal's symmetry, so it could miss a gap that needs orbitals or charges to order, or atoms to pair.", "The remaining notes are on the crystal's structure and ground state.", "A partly filled 5f shell has several states in r²SCAN, and a calculation can end in one that is up to 0.1 eV per atom above the lowest, with another gap and another ranking of the magnetic orders.", "r²SCAN puts the filled 5f levels of plutonium too high and the empty ones too low, which can close a gap.", "The ground state's band edges weren't searched for again with spin–orbit coupling, so its gap with that may be too wide. The ground state's two gaps alone don't show whether spin–orbit coupling has inverted the bands.", "Without a U, r²SCAN+rVV10 can turn an insulating oxide or halide with moments into a metal.", "r²SCAN+rVV10 can give a metal moments that are too large, or that the real one lacks, and can choose the wrong order."], "caution": "The crystal's structure or ground state is in some doubt; see the notes after the results.", "values": {"band_gap_eV": 0.0}, "structure": {"cell": {"a": 7.857, "c": 9.641}, "sites": [["Cs", "1a", 0, 0, 0], ["Cs", "2d", "1/3", "2/3", 0.3066], ["Ag", "2d", "1/3", "2/3", 0.8491], ["Pu", "1b", 0, 0, 0.5], ["Br", "3e", 0.5, 0, 0], ["Br", "6i", 0.1685, 0.8315, 0.6634]], "relaxed_in": "r²SCAN+rVV10", "starting_structure": "a calculated one from the Alexandria database"}, "ground_state": {"method": "r²SCAN+rVV10", "program": "dft", "energy_above_hull_meV_per_atom": 15, "band_gap_eV": 0.0, "band_gap_with_spin_orbit_eV": 0.09, "magnetic_order": "antiferromagnetic"}, "notes_on_the_results": {"notes": ["The remaining notes are on the crystal's structure and ground state.", "The ground state's moments on plutonium are the spins alone, without the orbital moments that spin–orbit coupling brings. The real moments on plutonium, and their order, may be quite different, or they may vanish.", "In its magnetic order, a distortion strains the crystal by up to 0.7% and shifts atoms by up to 0.02 Å, which is averaged out in the structure that is given."]}, "run_times": {"this_property": ["HSE06 single point with band energies, 2 runs (30 atoms, 9 k-points, bands at 6 k-points, spin-polarised): 39 to 55 min each on 32 vCPUs (Intel Xeon).", "PBEsol+U single point, 3 runs (30 atoms, 4 k-points, spin-polarised): 47 s to 1.8 min each on 4 vCPUs (Intel Xeon), summing to 3.6 min.", "PBEsol+U search for the lowest filling of the orbitals (30 atoms, 4 k-points, spin-polarised, light settings): 6.9 min on 4 vCPUs (Intel Xeon).", "Together these used 51 vCPU-hours."]}}